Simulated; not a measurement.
{"formula": "MgCoRuGe", "space_group": "F-43m", "property": "optical response and colour of a metal", "method": {"name": "r²SCAN", "program": "dft", "known_error": "In our tests on 21 metals, its reflectance near 633 nm missed the measured one by 4 percentage points in the median, but by 19 to 28 in copper, TiN and AuAl₂, and in an earlier test by 38 in VN."}, "notes": ["The spectrum is that of independent particles, without local fields or spin–orbit coupling. The free electrons' damping isn't calculated, but taken as 0.1 eV. The transitions between bands are smeared by 0.1 eV, and their lifetimes, which would smooth peaks and dips, are left out.", "A reflectance is a flat surface's at normal incidence, and the colour is that of its mirror reflection in daylight. They and ε are means over polarisations. The film is free-standing and has that mean ε, and the sunlight is AM1.5G. The sphere is far smaller than the wavelength, and a value for a range is a mean over photon energy.", "These are the figures of the magnetic order that is given, and can change much with that order. The plasma energy and colour can be far off if the moments are false. Its magnetic order, with its orbitals, has less symmetry than the structure, and so adds to any difference between polarisations. Domains, or warmth, would average that part out.", "The lowest plasmon is taken as the first energy at which ε₁ rises through zero with an ε₂ under 2, or under 5 if that zero is sharp. The strongest peak of energy loss can lie far higher. Over 8 eV ε₁ often grazes zero, so the plasmon can be many eV wide, and another zero could have counted. Its energy hasn't been tested against measurement.", "The remaining notes are on the crystal's structure and ground state.", "r²SCAN puts the magnetic metals Cr, Fe and Co too low in energy beside many of their compounds, so one that has been made can seem unstable, most of all where that element is among its competing phases."], "caution": "The crystal's structure or ground state is in some doubt; see the notes after the results.", "structure": {"cell": {"a": 5.942}, "sites": [["Mg", "4a", 0, 0, 0], ["Co", "4c", 0.25, 0.25, 0.25], ["Ru", "4d", 0.75, 0.75, 0.75], ["Ge", "4b", 0.5, 0.5, 0.5]], "relaxed_in": "r²SCAN", "starting_structure": "a calculated one from the Open Quantum Materials Database"}, "values": {"unscreened_plasma_energy_of_free_electrons_eV": 4.64, "polarisation_of_plasmon_and_onset": "in the direction in which the crystal conducts best", "lowest_plasmon_eV": 19.68, "interband_onset_eV": null, "reflectance_percent": {"450 nm": 50, "550 nm": 53, "633 nm": 56, "650 nm": 57}, "permittivity_at_633_nm": {"ε1": -3.0, "ε2": 19}, "interband_ε2": {"0.5 eV": 21, "0.75 eV": 27, "1 eV": 20, "1.25 eV": 24, "1.5 eV": 25, "2 eV": 18, "3 eV": 9.6, "5 eV": 8.8}, "plasmonic_quality_−ε1/ε2_at_633_nm": 0.16, "colour_CIELAB": {"L*": 78, "a*": 1, "b*": 4, "C*": 4}, "sunlight_absorbed_by_an_opaque_piece_percent": 44, "daylight_through_a_10_nm_film_percent": 28, "width_of_hyperbolic_range_eV": null, "absorption_of_a_small_sphere_in_water_um2_per_um3": {"400 to 700 nm": 19, "700 to 1350 nm": 5.5}, "mean_interband_ε2_from_800_to_2500_nm": 24}, "ground_state": {"method": "r²SCAN", "program": "dft", "energy_above_hull_meV_per_atom": 166, "magnetic_order": "antiferromagnetic"}, "notes_on_the_results": {"notes": ["The free electrons' plasma energy is 4.64 eV (5.1 at 36° from c, 5.1 at 41° from b and 3.5 at 55° from b). The plasmon is given for light polarised in the direction in which the crystal conducts best. That polarisation's ε₁ first rises through zero at 1.11 eV, but with an ε₂ of 20 that is too damped to count as a plasmon. The lowest zero that is sharp, or has little loss, is the plasmon at 19.68 eV.", "Up to 8 eV, the mean ε₂ of the transitions between bands has local peaks of 29 at 0.7 eV, 27 at 1.6 eV, 9.2 at 5.1 eV and 8.5 at 6.4 eV. For light polarised in the direction in which the crystal conducts best, the ε₂ of the transitions between bands is already over 1 at 0.3 eV, the lowest energy that is looked at, so no onset is given. A clear window, in which it stays under 1 just above the plasmon, is looked for only where the plasmon lies under 5 eV.", "At 633 nm, depending on the polarisation, the reflectance runs from 54 to 59%, a contrast of 6 points by the unrounded values.", "Between 0.5 and 5 eV, a small sphere of it in water absorbs with its most prominent peak at 3.72 eV, where its cross-section for each volume is 45 μm² per μm³ and ε is 0.21 + 6.8i for the polarisation that absorbs most. The sphere's plasmon needs ε₁ near −3.5 and a small ε₂.", "From 2.80 eV to 3.21 eV, ε₁ is negative for one polarisation and positive for another, and that is the widest of several such stretches. But to count as hyperbolic it has to be larger in size than ε₂ in both, and no such range is 0.05 eV wide. Within that stretch it comes nearest at 2.95 eV, where ε is −2.4 + 10i at 45° from c and 2.2 + 9.3i at 55° from a.", "The order of its spins splits polarisations that the structure makes alike, so its contrast between polarisations and any hyperbolic range may owe something to that order, and aren't given as values.", "The remaining notes are on the crystal's structure and ground state.", "Only some starts reach its moments, and DFT often gives such a metal moments that the real one lacks, so this one's may not be real."]}, "run_times": {"this_property": ["r²SCAN single point with independent-particle optics (8 atoms, 864 k-points, 112 bands, k·p interpolation between the k-points, spin-polarised): 2.8 min on 4 vCPUs (AMD EPYC)."]}}